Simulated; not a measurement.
{"material": "amorphous SiO₂/largely crystalline HfO₂ with an oxide layer of 75% Sn and 25% Nd", "family": "dipole layers between amorphous silica and largely crystalline hafnia", "design": {"dopant": "Sn", "codopant": "Nd", "share": 25}, "added_cations_1e14_per_cm2": {"Nd": 1.81, "Sn": 5.44}, "method": "Learned potentials made this structure. NEP89 quenched the two films, and PET-MAD relaxed them, and then, with every mass set to 25 u, melted the middle of the stack at 5000 K, held it at 3200 K for 4.5 ps, cooled it to 1400 K in 9 ps and then to 100 K, and relaxed it. r²SCAN in our DFT code at 500 eV (PAW, Γ point, dipole correction) then relaxed it for up to 12 steps, towards 0.12 eV/Å. Atoms tagged 0 stayed where the potentials put them, and those tagged 2 moved as one body. The undoped stacks' and crystalline oxides' values were calculated beforehand in our DFT code, with the same PAW files. A threshold shift is the vacuum step of a blank, which is the same stack with a layer of HfO₂, less this stack's. The learned potential is poor for open 4f shells, so it melted La in place of Nd, and only the DFT relaxation tells the two apart. There Nd is trivalent, with its 4f electrons held in the core, so their levels are left out of the gap.", "check_against_measurements": "This method missed its check: for six elements, differences between mean shifts were 0.32 V off, where 0.25 was allowed and predicting no change gives 0.44. That supports a large change's direction, and not its size. The other quantities are unchecked. No measured shift was compared for Nd. No measured shift was compared for Sn.", "limits": "There is no silicon channel, gate metal or fixed charge, and the layer was put at the interface by hand. The potentials have no explicit long-range electrostatics. PET-MAD's energies favour large dipoles more than r²SCAN's do, so it probably exaggerates differences between layers. The slab's free faces can set its gap. The melt's height is fixed by an assumed volume for each oxide, which the added thickness mostly repeats.", "note": "This is one small glass. Its step scatters from glass to glass by 0.6 to 1.2 V, depending on the layer, so only the mean of many is a prediction. A state's shares are as our DFT code divides it among the atoms, and another division would give other shares.", "caution": "Some of these results are doubtful; see the notes after them.", "zero_of_the_shifts": "The blank only adds HfO₂ to HfO₂, which should shift nothing, yet its vacuum step lies 0.26 ± 0.05 V from that of the stack with no layer, for an unknown cause. So the zero of these shifts is unsure by about that much, and those from the blank were mostly more negative than the measured ones. This layer's mean shift is negative from the blank and positive from the stack with no layer, so the calculation doesn't show which way it moves a threshold.", "threshold_shift_of_all_cells_V": {"mean": -0.174, "standard_error": 0.07, "cells": 122, "mean_from_the_stack_with_no_layer": 0.072}, "r2SCAN": {"vacuum_step_hafnia_less_silica_eV": 0.564, "slab_gap_eV": 1.547, "highest_filled_state_shares": {"O": 0.96, "Si": 0.0, "Hf": 0.04, "Sn": 0.0, "Nd": 0.0}, "lowest_empty_state_shares": {"O": 0.57, "Si": 0.05, "Hf": 0.03, "Sn": 0.35, "Nd": 0.0}, "threshold_shift_V": -1.571, "largest_force_left_eV_per_angstrom": 0.113, "dopants": {"Nd": {"effective_coordination_number": 5.77, "oxygen_bond_angstrom": 2.392, "share_of_its_oxygens_on_Si": 0.36, "share_of_its_oxygens_on_Hf": 0.79}, "Sn": {"effective_coordination_number": 4.94, "oxygen_bond_angstrom": 2.03, "share_of_its_oxygens_on_Si": 0.27, "share_of_its_oxygens_on_Hf": 0.69}}, "Si_O_Si_bridges": 42, "oxygens_on_one_Si": 12, "O_O_bonds": 0}, "structure_from_the_learned_potentials": {"cell_angstrom": [10.5, 10.5, 29.0], "elements": "O Si O Si O O O O O O Si O Si O O O O Si O Si O O O Si O O Si O O O O Si Si Si O O Si O Si O O O O O O O Si Si Si O Si O Si Si O Si O O O O Si O Si Si O O O O O O Si O O Hf O O Hf Hf Hf Hf O Hf O O Hf O Hf Hf Hf Hf O Hf O O O Hf O O Hf Hf O O O O O O O O O O O Hf Hf O O O O O Hf O Hf Hf O Hf Hf O O O Hf O O O O O O O Hf O O O O O O O O O O O Sn O O Sn O Sn O O Sn O Nd O Nd O O O Sn O Sn", "tags": "01110011101001001010010001100110000011100011000111010000011110111111101121121222211212222111122112211222212212121121222121121112222112111112121111111111111111111111111", "positions_angstrom": [[3.092, 1.121, 7.52], [0.81, 8.513, 11.519], [5.182, 5.723, 9.872], [7.036, 8.299, 11.078], [2.183, 6.984, 5.729], [3.866, 6.94, 7.769], [3.978, 3.545, 11.049], [0.147, 7.991, 10.122], [4.684, 10.476, 10.613], [9.058, 6.115, 8.438], [3.069, 10.398, 10.956], [5.565, 9.463, 7.362], [1.804, 0.98, 8.485], [0.028, 5.397, 10.234], [3.583, 2.873, 5.706], [0.832, 9.074, 6.367], [9.229, 3.034, 10.451], [8.568, 6.41, 6.928], [2.122, 10.401, 9.604], [7.041, 9.083, 7.923], [3.903, 4.361, 8.003], [8.165, 7.244, 11.57], [1.005, 6.893, 8.04], [4.42, 4.039, 6.489], [9.868, 6.897, 6.038], [5.575, 7.74, 11.532], [6.197, 0.568, 11.028], [9.535, 0.22, 5.359], [8.294, 2.97, 7.989], [1.942, 2.508, 9.252], [2.376, 9.02, 11.566], [8.001, 0.454, 5.892], [0.483, 0.132, 6.094], [3.167, 1.306, 5.915], [6.786, 10.088, 5.154], [8.024, 4.979, 6.305], [10.212, 4.136, 11.161], [5.599, 5.237, 12.374], [5.42, 4.491, 10.931], [7.524, 7.674, 7.17], [7.779, 2.079, 5.713], [0.487, 0.898, 7.541], [7.063, 8.647, 9.474], [5.03, 7.919, 16.574], [7.997, 10.326, 7.421], [5.934, 3.531, 6.695], [3.774, 6.914, 6.125], [7.836, 2.758, 9.603], [2.455, 3.697, 10.235], [0.632, 7.199, 12.539], [7.532, 3.424, 6.637], [3.332, 6.53, 12.418], [3.947, 5.738, 8.876], [5.308, 9.598, 5.765], [4.627, 8.132, 5.413], [0.841, 7.464, 6.516], [4.285, 0.281, 5.347], [7.099, 1.296, 9.831], [7.071, 9.832, 11.661], [10.372, 9.686, 12.138], [9.621, 9.868, 13.583], [4.343, 5.45, 5.661], [10.412, 6.634, 9.222], [4.912, 6.756, 12.621], [6.707, 3.764, 10.279], [9.631, 4.608, 12.601], [1.515, 5.09, 17.534], [2.608, 5.27, 9.755], [6.529, 10.223, 14.99], [1.712, 0.873, 5.282], [4.054, 8.017, 15.268], [6.053, 1.645, 12.208], [3.755, 3.066, 21.839], [6.65, 1.388, 14.102], [0.196, 2.957, 18.944], [8.955, 8.313, 23.794], [0.336, 9.701, 16.76], [10.252, 3.062, 23.422], [2.341, 8.314, 22.321], [5.004, 3.062, 23.424], [6.476, 10.062, 22.032], [9.103, 2.5, 18.003], [7.638, 4.601, 20.19], [9.004, 6.561, 21.836], [2.157, 10.117, 19.435], [8.955, 1.315, 23.794], [10.252, 6.561, 23.422], [10.253, 10.061, 23.423], [7.589, 1.312, 22.318], [1.705, 6.47, 19.277], [2.12, 0.072, 17.422], [3.337, 0.973, 15.953], [7.24, 3.51, 17.757], [9.004, 10.061, 21.836], [3.706, 8.315, 23.797], [10.338, 5.988, 16.84], [2.397, 1.469, 20.052], [3.706, 4.819, 23.798], [2.34, 4.815, 22.322], [4.986, 7.829, 18.562], [3.411, 6.653, 18.156], [0.896, 4.812, 23.844], [3.706, 1.315, 23.796], [8.956, 4.814, 23.795], [1.227, 6.564, 22.033], [9.871, 1.265, 16.699], [9.006, 3.062, 21.836], [6.149, 8.311, 23.842], [5.552, 2.168, 19.747], [6.477, 3.062, 22.033], [8.956, 9.164, 17.208], [5.003, 10.061, 23.423], [3.541, 4.871, 16.747], [0.155, 10.003, 18.99], [6.148, 1.312, 23.845], [5.109, 7.514, 14.072], [1.226, 3.062, 22.035], [1.227, 10.064, 22.034], [7.59, 4.812, 22.318], [0.788, 7.768, 17.055], [2.339, 1.314, 22.322], [8.245, 6.346, 19.456], [2.13, 8.229, 20.142], [7.589, 8.313, 22.319], [5.683, 0.544, 18.697], [2.112, 4.785, 20.171], [7.91, 1.03, 19.029], [3.755, 10.064, 21.838], [5.003, 6.562, 23.422], [6.476, 6.562, 22.031], [3.755, 6.565, 21.838], [6.598, 9.21, 18.33], [8.274, 6.23, 17.329], [0.898, 8.313, 23.846], [6.125, 6.241, 19.013], [5.008, 1.084, 17.014], [2.149, 3.151, 18.955], [9.478, 4.015, 16.501], [10.202, 6.276, 19.011], [0.898, 1.312, 23.846], [2.996, 6.734, 15.362], [6.148, 4.811, 23.844], [4.173, 9.674, 19.079], [2.762, 2.864, 16.941], [7.827, 6.053, 14.653], [8.023, 8.193, 20.174], [2.55, 4.258, 14.135], [8.826, 8.47, 13.912], [8.668, 9.709, 19.122], [5.39, 4.912, 16.127], [4.097, 4.174, 18.564], [7.381, 4.609, 16.021], [7.605, 2.94, 14.907], [5.94, 4.028, 19.235], [0.206, 9.976, 14.791], [8.774, 0.77, 13.624], [9.151, 6.532, 13.226], [3.442, 9.49, 15.187], [7.288, 8.327, 15.815], [1.921, 1.658, 14.56], [10.18, 2.445, 14.73], [0.164, 6.013, 14.757], [1.299, 3.628, 11.448], [4.592, 1.922, 14.448], [3.138, 2.54, 13.225], [2.724, 1.174, 11.871], [1.926, 6.114, 13.74]]}, "structure_after_r2SCAN": {"cell_angstrom": [10.5, 10.5, 29.0], "elements": "O Si O Si O O O O O O Si O Si O O O O Si O Si O O O Si O O Si O O O O Si Si Si O O Si O Si O O O O O O O Si Si Si O Si O Si Si O Si O O O O Si O Si Si O O O O O O Si O O Hf O O Hf Hf Hf Hf O Hf O O Hf O Hf Hf Hf Hf O Hf O O O Hf O O Hf Hf O O O O O O O O O O O Hf Hf O O O O O Hf O Hf Hf O Hf Hf O O O Hf O O O O O O O Hf O O O O O O O O O O O Sn O O Sn O Sn O O Sn O Nd O Nd O O O Sn O Sn", "tags": "01110011101001001010010001100110000011100011000111010000011110111111101121121222211212222111122112211222212212121121222121121112222112111112121111111111111111111111111", "positions_angstrom": [[3.092, 1.121, 7.52], [0.835, 8.473, 11.496], [5.22, 5.681, 9.819], [7.056, 8.27, 11.054], [2.183, 6.984, 5.729], [3.866, 6.94, 7.769], [4.003, 3.525, 10.991], [0.15, 7.946, 10.112], [4.697, 10.426, 10.542], [9.058, 6.115, 8.438], [3.087, 10.366, 10.909], [5.565, 9.463, 7.362], [1.804, 0.98, 8.485], [0.063, 5.317, 10.161], [3.583, 2.873, 5.706], [0.832, 9.074, 6.367], [9.273, 2.951, 10.411], [8.568, 6.41, 6.928], [2.125, 10.372, 9.565], [7.041, 9.083, 7.923], [3.903, 4.361, 8.003], [8.196, 7.233, 11.538], [1.005, 6.893, 8.04], [4.42, 4.039, 6.489], [9.868, 6.897, 6.038], [5.593, 7.695, 11.454], [6.196, 0.53, 10.98], [9.535, 0.22, 5.359], [8.294, 2.97, 7.989], [1.933, 2.509, 9.241], [2.394, 8.992, 11.521], [8.001, 0.454, 5.892], [0.483, 0.132, 6.094], [3.167, 1.306, 5.915], [6.786, 10.088, 5.154], [8.024, 4.979, 6.305], [10.227, 4.082, 11.118], [5.644, 5.201, 12.317], [5.452, 4.452, 10.885], [7.524, 7.674, 7.17], [7.779, 2.079, 5.713], [0.487, 0.898, 7.541], [7.089, 8.647, 9.457], [5.047, 7.882, 16.463], [7.997, 10.326, 7.421], [5.934, 3.531, 6.695], [3.774, 6.914, 6.125], [7.86, 2.706, 9.592], [2.476, 3.692, 10.221], [0.676, 7.162, 12.505], [7.532, 3.424, 6.637], [3.363, 6.49, 12.327], [3.947, 5.738, 8.876], [5.308, 9.598, 5.765], [4.627, 8.132, 5.413], [0.841, 7.464, 6.516], [4.285, 0.281, 5.347], [7.116, 1.248, 9.786], [7.063, 9.8, 11.636], [10.375, 9.634, 12.088], [9.593, 9.818, 13.513], [4.343, 5.45, 5.661], [10.42, 6.599, 9.216], [4.943, 6.708, 12.55], [6.742, 3.726, 10.245], [9.577, 4.573, 12.502], [1.557, 4.984, 17.351], [2.619, 5.272, 9.756], [6.596, 10.104, 14.916], [1.712, 0.873, 5.282], [4.081, 7.972, 15.159], [6.041, 1.616, 12.139], [3.84, 2.878, 21.63], [6.61, 1.278, 14.048], [0.244, 2.878, 18.797], [9.04, 8.125, 23.584], [0.297, 9.564, 16.659], [10.337, 2.874, 23.212], [2.426, 8.126, 22.112], [5.089, 2.874, 23.214], [6.561, 9.874, 21.822], [9.072, 2.426, 17.998], [7.718, 4.401, 19.963], [9.09, 6.373, 21.627], [2.162, 9.951, 19.29], [9.04, 1.127, 23.584], [10.337, 6.373, 23.212], [10.338, 9.873, 23.213], [7.674, 1.124, 22.109], [1.763, 6.291, 19.114], [2.087, -0.077, 17.278], [3.289, 0.879, 15.846], [7.194, 3.36, 17.583], [9.089, 9.873, 21.627], [3.791, 8.127, 23.588], [10.358, 5.832, 16.701], [2.434, 1.298, 19.873], [3.791, 4.631, 23.588], [2.425, 4.627, 22.113], [4.986, 7.704, 18.449], [3.468, 6.5, 17.97], [0.982, 4.624, 23.635], [3.791, 1.127, 23.587], [9.041, 4.626, 23.585], [1.312, 6.376, 21.824], [9.774, 1.137, 16.728], [9.091, 2.874, 21.626], [6.234, 8.123, 23.632], [5.527, 2.054, 19.535], [6.562, 2.874, 21.824], [8.928, 9.029, 17.097], [5.088, 9.873, 23.214], [3.568, 4.762, 16.543], [0.156, 9.802, 18.86], [6.233, 1.124, 23.635], [5.161, 7.467, 13.987], [1.312, 2.874, 21.825], [1.312, 9.876, 21.824], [7.675, 4.624, 22.109], [0.756, 7.648, 16.789], [2.424, 1.126, 22.113], [8.298, 6.191, 19.31], [2.237, 8.047, 19.94], [7.674, 8.125, 22.109], [5.672, 0.415, 18.53], [2.202, 4.619, 19.981], [7.915, 0.913, 19.011], [3.84, 9.875, 21.629], [5.088, 6.373, 23.213], [6.561, 6.374, 21.822], [3.841, 6.377, 21.628], [6.612, 9.09, 18.179], [8.286, 6.095, 17.201], [0.983, 8.124, 23.636], [6.145, 6.103, 18.885], [4.989, 0.944, 16.84], [2.205, 2.984, 18.8], [9.476, 3.873, 16.391], [10.258, 6.155, 18.838], [0.983, 1.124, 23.636], [3.021, 6.702, 15.255], [6.233, 4.623, 23.634], [4.176, 9.559, 18.892], [2.746, 2.707, 16.799], [7.847, 6.0, 14.567], [8.016, 8.028, 19.991], [2.817, 4.264, 14.117], [8.887, 8.396, 13.918], [8.664, 9.586, 19.019], [5.427, 4.877, 15.949], [4.128, 4.021, 18.327], [7.395, 4.508, 15.896], [7.603, 2.839, 14.781], [5.939, 3.919, 19.08], [0.165, 10.094, 14.712], [8.715, 0.696, 13.492], [9.186, 6.475, 13.174], [3.432, 9.42, 15.014], [7.278, 8.182, 15.757], [1.86, 1.666, 14.445], [10.078, 2.181, 14.759], [0.214, 5.838, 14.619], [1.33, 3.619, 11.45], [4.562, 1.791, 14.337], [3.116, 2.504, 13.175], [2.753, 1.167, 11.782], [1.984, 6.037, 13.663]]}, "notes_on_the_results": {"known_limit": "Where our DFT code holds a lanthanide's 4f shell in the core, it uses pslibrary's PAW files with an added f projector. That projector was set by agreement with VASP, so a repeat in VASP isn't wholly independent. "}, "run_times": ["melt and quench of 2 cells with the learned potential PET-MAD, 64 runs (167 atoms): 2,183 to 5,127 s each on 4 vCPUs (AMD EPYC, Intel Xeon).", "r²SCAN relaxation in our DFT code, 128 runs (167 atoms): 126 to 1,354 s each on 16 vCPUs (AMD EPYC, Intel Xeon).", "HSE06 single point in our DFT code, 3 runs (167 atoms): 932 to 1,155 s each on 16 vCPUs (Intel Xeon)."]}